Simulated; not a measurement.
{"formula": "CH2CoO3", "space_group": "R-3", "property": "Bader charges", "method": {"name": "r²SCAN+U+rVV10 (U = 2.3 eV on Co), with Bader's analysis of the density", "program": "our DFT code", "known_error": "In our tests on over 100 crystals, our DFT code's and VASP's mean charges of an element differed by 0.01 e in the median, and by about 0.3 e at most, in perchlorates, where our DFT code's match a calculation with all the electrons."}, "notes": ["Sites are numbered by element in the order of the structure's list, and are given only where an element's atoms differ by 0.05 e or more.", "A Bader charge is not an oxidation state: in a salt it's usually smaller, and in an alloy it also counts how the atoms share the space.", "Our own script averages the atoms' charges, and gives any maximum of the density on a bond between two like atoms of a non-metal or metalloid to those atoms.", "The remaining notes are on the crystal's structure and ground state.", "In our tests on oxides, the gap in r²SCAN with a U missed measured ones by 0.5 eV on average, and was about as often too wide as too narrow.", "r²SCAN+U+rVV10 can choose the wrong magnetic order, or give one to a crystal that really has none."], "caution": "The crystal's structure or ground state is in some doubt; see the notes after the results.", "structure": {"cell": {"a": 11.57, "c": 11.535}, "sites": [["Co", "18f", 0.0579, 0.2121, 0.4127], ["H", "18f", 0.0763, 0.8775, 0.8359], ["H", "18f", 0.0643, 0.2518, 0.6401], ["C", "18f", 0.0045, 0.2276, 0.1589], ["O", "18f", 0.0007, 0.298, 0.0787], ["O", "18f", 0.0484, 0.1761, 0.5924], ["O", "18f", 0.0673, 0.4946, 0.903]], "relaxed_in": "r²SCAN+U+rVV10 (U = 2.3 eV on Co)", "starting_structure": "a measured one from the Crystallography Open Database"}, "values": {"mean_charges_e": {"Co": 1.45, "H": 0.34, "C": 1.71, "O": -1.28}, "charges_of_unlike_sites_e": {"H1": 0.08, "H2": 0.6}, "mean_basin_volumes_Å3": {"Co": 9.3, "H": 4.6, "C": 6.4, "O": 14.8}}, "ground_state": {"method": "r²SCAN+U+rVV10", "program": "our DFT code", "energy_above_hull_meV_per_atom": 87, "magnetic_order": "ferrimagnetic", "kind_of_order_is_decided_in_this_method": false}, "notes_on_the_results": {"notes": ["The basins leave out 7% of the cell, where the density is under 0.001 electrons per bohr³.", "The remaining notes are on the crystal's structure and ground state.", "The lowest calculated mixture of competing phases rests on the fitted energy of Co, with which that metal's compounds are usually off by 0.1 eV for each of its atoms, and seldom by over 0.3. Alloys and other metal-rich compounds of Co are left out in r²SCAN+U+rVV10, and one of them might lower the mixture.", "The magnetic order is undecided, since the lowest states are too close to rank with confidence."]}, "run_times": {"this_property": ["Our DFT code, r²SCAN+U+rVV10 single point with Bader charges (42 atoms, 100 k-points, spin-polarised): 2.7 min on 16 vCPUs (AMD EPYC)."]}}